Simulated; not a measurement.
{"formula": "TiBi2", "space_group": "Fddd", "property": "relaxed structure and formation energy", "method": {"name": "r²SCAN", "program": "dft", "known_error": "On compounds other than oxides and halides in our tests, it missed measured formation enthalpies by 0.06 eV per atom and volumes by 1.6% on average."}, "notes": ["A learned potential took the relaxation's first steps, and DFT finished it. No distortion of lower symmetry was looked for, except any that an order of spins or orbitals brings, so the crystal may be unstable against one.", "The values with spin–orbit coupling rest on a further run, with no atom moved. All the others leave it out. In our tests on four compounds of Pb, formation energies lay 0.12 eV per atom below measured enthalpies on average without the coupling, and 0.03 below with it.", "The hull is built from a list of measured and predicted phases of these elements, in the same method. Most of those were relaxed by a learned potential and then loosely by DFT, which in a few left the potential's cell as it was.", "In our tests the cohesive energies of 22 transition metals missed by 0.4 eV per atom on average, and a compound carries its elements' errors in proportion.", "Without spin–orbit coupling, which lowers free atoms of Tl, Pb, Bi and Po, the cohesive energy is too high.", "The states at the Fermi level are averaged over about 0.1 eV.", "A label such as Bi1 counts that element's sites, in the structure's order.", "The formation energy is relative to ω-Ti (lower in r²SCAN than its usual form) and rhombohedral Bi."], "structure": {"origin_choice": 2, "cell": {"a": 5.798, "b": 10.242, "c": 19.638}, "sites": [["Ti", "16g", 0.125, 0.125, 0.2513], ["Bi", "16f", 0.125, 0.292, 0.125], ["Bi", "16g", 0.125, 0.125, 0.5467]], "relaxed_in": "r²SCAN", "before_relaxation": {"source": "a calculated one from the Open Quantum Materials Database", "space_group": "Fddd", "origin_choice": 2, "cell": {"a": 5.781, "b": 10.241, "c": 19.667}, "sites": [["Ti", "16g", 0.125, 0.125, 0.2511], ["Bi", "16f", 0.125, 0.2928, 0.125], ["Bi", "16g", 0.125, 0.125, 0.5462]]}}, "values": {"formation_energy_eV_per_atom": -0.159, "energy_above_hull_meV_per_atom": 2, "cohesive_energy_eV_per_atom": 3.24, "band_gap_eV": 0.0, "states_at_fermi_level_per_eV_per_atom": 0.4, "unenhanced_sommerfeld_coefficient_mJ_per_K2_per_mol_of_atoms": 0.94, "density_g_per_cm3": 10.61, "volume_Å3_per_atom": 24.3, "magnetic_order": "none", "formation_energy_with_spin_orbit_eV_per_atom": -0.111, "band_gap_with_spin_orbit_eV": 0.0, "states_at_fermi_level_with_spin_orbit_per_eV_per_atom": 0.43, "dimensions_of_bonding": 3, "is_polar": false, "nearest_neighbours_Å": {"Ti–Ti": 2.94, "Ti–Bi": 2.95}, "neighbours": {"Ti": "2 Ti at 2.94 Å and 8 Bi at 2.95 to 3.07 Å", "Bi1": "4 Ti (2 at 2.95 and 2 at 3.01 Å) and 3 Bi (2 at 3.36 and 1 at 3.42 Å)", "Bi2": "4 Ti (2 at 3.05 and 2 at 3.07 Å) and 3 Bi (1 at 3.07 and 2 at 3.47 Å)"}, "lowest_mixture_of_other_formulas": [{"formula": "Ti8Bi9", "space_group": "P4/nmm", "share_of_atoms": 0.708, "formation_energy_eV_per_atom": -0.227, "structure_is_from": "the Materials Project"}, {"formula": "Bi", "share_of_atoms": 0.292}], "energy_above_that_mixture_meV_per_atom": 2}, "notes_on_the_results": {"notes": ["Another structure of this formula, one built by analogy with a form of TiSb₂, in space group I4/mcm, lies 5 meV per atom below the crystal, which counts as a tie, and has nearly the same volume.", "The relaxed crystal is itself among the listed phases, one from OQMD.", "No lower state came from starting with parallel or opposed spins."]}, "run_times": {"relaxation_and_ground_state": ["r²SCAN single point, 7 runs (12 atoms): from 9 s (120 k-points, light settings) to 4.5 min (120 k-points, spin-polarised, light settings) on 4 vCPUs, summing to 13 min.", "r²SCAN single point, 4 runs: from 12 s (12 atoms, 320 k-points) to 97 s (24 atoms, 60 k-points, spin-polarised, light settings) on 16 vCPUs, summing to 3.1 min.", "r²SCAN relaxation (12 atoms, 160 k-points, 6 steps): 37 s on 16 vCPUs (AMD EPYC).", "r²SCAN single point with band energies (12 atoms, 160 k-points, bands at 147 k-points): 33 s on 16 vCPUs (AMD EPYC).", "r²SCAN single point with density of states (12 atoms, 75 k-points, 600-point k-mesh for the density of states): 47 s on 4 vCPUs (Intel Xeon).", "r²SCAN+SOC single point with density of states (12 atoms, 75 k-points, 600-point k-mesh for the density of states): 10 s on one H100 GPU.", "Together these used 2.0 vCPU-hours and 10 s of an H100."]}}